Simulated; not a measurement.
{"formula": "Cu2ZnGeSe2S2", "space_group": "Pmn2_1", "property": "lattice thermal conductivity", "of": {"temperature_K": 600}, "method": {"name": "the phonons' Boltzmann equation with three-phonon, four-phonon and isotope scattering, and wave-like tunnelling between branches, on forces from r²SCAN", "program": "The DFT code, phono3py 4.13 and FourPhonon 1.3, with our own scripts for the force constants", "known_error": "In our tests near 300 K, some in PBEsol, crystals that were too anharmonic for this method or had imaginary modes came out at 0.3 to 4 times the measured value."}, "notes": ["Se and S are ordered here on sites with like surroundings, over which a real sample may mix them at random. The conductivity is the ordered model's. Scattering by disorder is left out, so the disordered alloy's may be several times lower, above all where it mixes unlike masses.", "Wavevectors q are in the reciprocal axes of the conventional cell.", "The remaining notes are on the crystal's structure and ground state.", "r²SCAN puts Cu's and Ag's filled d levels too high, so such a compound's gap is typically 0.6 to 1.1 eV too narrow, and can close."], "caution": "Some of these results are doubtful; see the notes after them.", "values": {"conductivity_W_per_m_K": null}, "structure": {"cell": {"a": 7.672, "b": 6.646, "c": 6.309}, "sites": [["Cu", "4b", 0.249, 0.1895, 0], ["Zn", "2a", 0, 0.3541, 0.485], ["Ge", "2a", 0, 0.6616, 0.9889], ["Se", "4b", 0.2479, 0.8385, 0.1195], ["S", "2a", 0, 0.3431, 0.1126], ["S", "2a", 0, 0.6768, 0.6288]], "relaxed_in": "r²SCAN", "starting_structure": "a calculated one from the Materials Project"}, "ground_state": {"method": "r²SCAN", "program": "dft", "energy_above_hull_meV_per_atom": 7, "magnetic_order": "none"}, "notes_on_the_results": {"notes": ["The conductivity isn't settled, since in displacements as large as thermal motion's at 600 K the cubic forces are 30.5% of the harmonic ones, and we trust force constants of the lattice at rest only up to 30%. Its phonons' widths are on average 5.5% of their frequencies. The fitted force constants give no imaginary phonon.", "The solution itself came to 2.69 W/(m K), as a mean over directions. That and the figures below may be far off, and count as no values. In our tests, crystals that were too anharmonic mostly came out at 0.4 to 0.9 times their measured conductivities, but CuI at 4 times. The force constants were fitted to the forces in 86 randomly displaced supercells, with Born charges found by perturbation theory with r²SCAN.", "By direction, the solution came to 2.88 W/(m K) along a, 2.20 along b and 2.99 along c.", "The heat capacity is 2.02 MJ/(m³ K). In displacements as large as classical thermal motion's, the cubic forces are 31% of the harmonic ones. The strongest bonds set that figure, which says little of a loosely held atom. Over all the modes, most of which carry little heat, the phonons' widths are on average 5.5% of their frequencies, and would be 3.4% without four-phonon scattering. Four-phonon collisions make 20% of the scattering of those that carry the heat.", "Half of the heat is carried by phonons below 33 cm⁻¹, and nine tenths below 64, in a spectrum that reaches 373 and whose widest gap runs from 312 to 339. Half is carried by free paths of over 79 nm, in modes that hold 0.32% of the heat capacity. Half is carried by phonons that are faster than 2.3 km/s, and half by those that live longer than 24 ps. These medians follow whichever modes still carry the heat, so more scattering can raise them.", "By frequency, 17% of the heat is carried below 20 cm⁻¹, and from there, in steps of 10 cm⁻¹, the shares are 19, 25, 18, 10, 4, 2 and 2%, with 5% above 90. By branch, counted from the lowest at each wavevector, the first 6 carry 36, 31, 21, 2, 1 and 1%, and the other 42 together 8%.", "These are the 8 modes with the largest shares of the heat on this mesh of 441 wavevectors, each with its number of equivalent wavevectors, its frequency, speed and lifetime, and their joint share: branch 3 at q = (1/7, 0, 0), ×2, 30 cm⁻¹, 4.8 km/s, 49 ps, 4.6%; branch 3 at q = (0, 0, 1/9), ×2, 32 cm⁻¹, 5.3 km/s, 36 ps, 3.9%; branch 3 at q = (1/7, 0, 1/9), ×4, 40 cm⁻¹, 4.5 km/s, 24 ps, 3.4%; branch 1 at q = (0, 0, 1/9), ×2, 13 cm⁻¹, 2.2 km/s, 180 ps, 3.4%; branch 2 at q = (1/7, 1/7, 1/9), ×8, 31 cm⁻¹, 2.7 km/s, 34 ps, 3.3%; branch 1 at q = (1/7, 0, 1/9), ×4, 20 cm⁻¹, 2.4 km/s, 74 ps, 2.9%; branch 1 at q = (1/7, 0, 0), ×2, 14 cm⁻¹, 2.3 km/s, 130 ps, 2.8%; branch 1 at q = (1/7, 1/7, 1/9), ×8, 27 cm⁻¹, 2.3 km/s, 38 ps, 2.8%. The modes nearest Γ also stand for the longer waves that the mesh misses, so their shares, and those of the lowest frequencies, depend on the mesh. The four-phonon rates are sampled at random, so the lifetime and share of a mode that is scattered mostly that way can be far off.", "It would be 24% higher without four-phonon scattering, the same with one isotope of each element, and the same by relaxation times, which treat every collision as resisting the flow. Tunnelling between modes gives 7% of it, or 0.19 W/(m K), which is left out of the shares of the heat above. Our own correction for the longest sound waves, which phono3py's mesh samples poorly, gives 18% of the conductivity. In grains of 100 nm, whose walls scatter every phonon, it is 1.57 W/(m K), or 58% as much. That includes 0.19 W/(m K) of tunnelling, which was calculated again with the walls' scattering added to the modes' widths. Of the heat in those grains, tunnelling aside, half is carried below 43 cm⁻¹ and nine tenths below 86, and the lowest three branches carry 80%. With tunnelling, the conductivity within such a grain is 1.69 W/(m K) along a, 1.33 along b and 1.68 along c. Tunnelling isn't calculated again for the mean values without four-phonon scattering and with one isotope of each element, but is held at 0.19 W/(m K).", "By the fitted force constants, the lowest optical mode at Γ is 56 cm⁻¹, moving the atoms mostly along a, with 48% of its kinetic energy on Se, 30% on Zn and 19% on Ge; and the lowest mode of the waves that double the cell, at q = (0, 1/2, 0), is 42 cm⁻¹, moving the atoms mostly along a, with 34% of its kinetic energy on Se, 20% on Zn, 20% on Cu and 17% on Ge. A mode can be low because its atoms are heavy, so these shares needn't show which atom is held most loosely.", "At 600 K its phonons are strongly damped. Heat then also shifts their frequencies, which is left out, and can change the value by a third or more.", "A separate calculation of its harmonic spectrum, by frozen waves, found no imaginary mode at its own wavevectors.", "The remaining notes are on the crystal's structure and ground state.", "Learned potentials relaxed some other structures of this formula and put them higher, and DFT didn't calculate them, so one may still be lower."]}, "run_times": {"this_property": ["Drawing of randomly displaced supercells: 1 s on 4 vCPUs (Intel Xeon).", "r²SCAN single point, 90 runs: from 8 s (64 atoms, 4 k-points) to 56 s (80 atoms, 12 k-points) on 16 vCPUs (AMD EPYC), summing to 37 min.", "r²SCAN DFPT permittivity and Born charges with their ground state (16 atoms, 120 k-points, further k-points of its own for the field's response): 2.3 min on 16 vCPUs (AMD EPYC).", "phono3py and FourPhonon, phonon Boltzmann transport with three-phonon scattering and randomly sampled four-phonon processes, after a fit of force constants to given forces (16 atoms, 441 three-phonon q-points): 2.6 min on 16 vCPUs (Intel Xeon).", "Together these used 11 vCPU-hours."]}}